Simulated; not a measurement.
{"formula": "K2NiMo2O8", "space_group": "Cmce", "property": "band gap", "method": {"name": "HSE06, without phonons or spin–orbit coupling", "program": "dft", "known_error": "In our tests on 44 magnetic insulators of 3d metals, HSE06 missed the measured gap, mostly an edge of absorption, by 0.7 eV on average, and was usually too wide."}, "notes": ["Excitations within a partly filled d shell can absorb light far below this gap.", "Coordinates of k are in the reciprocal axes of the conventional cell.", "The remaining notes are on the crystal's structure and ground state.", "r²SCAN+U can choose the wrong magnetic order, or give one to a crystal that really has none."], "structure": {"cell": {"a": 8.467, "b": 19.031, "c": 10.88}, "sites": [["K", "8e", 0.25, 0.2135, 0.25], ["K", "8f", 0, 0.1306, 0.5688], ["Ni", "8d", 0.1789, 0, 0], ["Mo", "8f", 0, 0.0304, 0.2831], ["Mo", "8f", 0, 0.1571, 0.9686], ["O", "8f", 0, 0.0029, 0.8731], ["O", "8f", 0, 0.1221, 0.2923], ["O", "8f", 0, 0.1843, 0.8137], ["O", "8f", 0, 0.233, 0.0604], ["O", "16g", 0.1627, 0.0028, 0.6358], ["O", "16g", 0.1759, 0.1091, 0.004]], "relaxed_in": "r²SCAN+U (U = 2.4 eV on Ni and 2.7 eV on Mo)", "starting_structure": "a measured one from the Crystallography Open Database"}, "values": {"band_gap_eV": 4.77, "gap_type": "direct", "valence_top_at": "zone-boundary point k = (0, 1, 0)", "conduction_bottom_at": "zone-boundary point k = (0, 1, 0)", "least_direct_gap_eV": 4.77, "sizes_of_the_largest_moments_within_atomic_spheres_μB": {"Ni": 1.71}}, "ground_state": {"method": "r²SCAN+U", "program": "dft", "energy_above_hull_meV_per_atom": 4, "band_gap_eV": 3.82, "magnetic_order": "antiferromagnetic"}, "run_times": {"this_property": ["HSE06 single point with band energies (52 atoms, 6 k-points, bands at 4 k-points, spin-polarised): 91 s on 32 vCPUs (AMD EPYC)."]}}